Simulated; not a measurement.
{"step": "HCN* → CH* + N*", "face": "Co(0001)", "about": "Part of a network of reactions for the thermal atomic layer deposition of Co on itself. The slab was cut from the crystal at rev-vdW-DF2's lattice (a = 2.478, c = 4.003 Å), and is 6.0 Å thick, with its lowest 50% of atoms held. It's a magnet in rev-vdW-DF2, with up to 1.7 μB on an atom, and the learned potentials that proposed its structures take no spin. In rev-vdW-DF2's tests of this slab with Cl, CO and an adatom, a finer k-mesh than the energies' moved an energy of adsorption by up to 0.02 eV (1.2%), a wider cell (where the site was the same) by 0.01 eV (0.7%), and more held layers by 0.02 eV (0.9%), where the percentages are of those energies' mean size. r²SCAN+rVV10 makes the clean slab a stronger magnet than rev-vdW-DF2 does (1.80 μB an atom against 1.67), and can stand apart on it: counted from CH₄ and H₂, it puts a C atom 0.67 eV higher, against at most 0.13 on the pure metals without spin.", "method": "Plane-wave PAW DFT in our DFT code. rev-vdW-DF2 made the structures and vibrations, from starts that learned potentials proposed, and r²SCAN+rVV10, optB88-vdW and RPBE are single points on those structures. optB88-vdW is close kin to rev-vdW-DF2, so their agreement shows little, and RPBE has no dispersion, so it binds large fragments too weakly. A star marks what is adsorbed. Each fragment is alone in its cell on a clean face, where a film that grows is crowded and rough. Energies are electronic, with no zero-point energy unless they say so. The slab is Co64, with its lowest 32 atoms held, in a cell of 0.85 nm² by 22.5 Å, with a dipole correction. Its k-mesh is 2×2 shifted for structures and 3×3 shifted for energies, which are extrapolated from a Gaussian smearing of 0.2 eV. Each energy had a search for lower electronic states. rev-vdW-DF2's also tested for a magnet, and the other methods have spin only where it found one. Wavenumbers are with the slab held still, so by the reduced mass the stretch of a bond to one of its atoms is too low, by up to about half where that atom is much the lighter. Reactants and products are each at their lowest found, and apart, from runs that aren't among those timed here. Free molecules and solids were relaxed in rev-vdW-DF2 too, in cells and meshes of their own, and each method has one cutoff for them and the slab. Atoms count as bonded within 1.22 times the sum of their covalent radii plus 0.1 Å, and hollows of different stacking aren't told apart.", "search": "The learned potential PET-MAD began 36 scans and 80 guesses with the bonds half made, and refined the lowest, which it also tried at 24 other places. Another learned potential climbed from 32 copies of the lowest tops. DFT tried 3 of the lowest paths, and a lower one may exist. Moves between sites and conformers are taken to be faster than the step. One calculator jumped between all these structures, which is the likely cause of any warning on its trajectory's energy.", "known_errors": ["Against 15 barriers of small molecules on Ru, Rh, Ir and NiAl, derived from measurements (three are those of functionals that match molecular beams, one of them RPBE), the mean absolute error was 0.41 eV (46% of the mean size) in rev-vdW-DF2, 0.50 (55%) in r²SCAN+rVV10, 0.35 (39%) in optB88-vdW and 0.16 (18%) in RPBE. On average rev-vdW-DF2 put the 7 from the gas 0.56 eV (77%) too low, the 5 splittings on the surface 0.29 eV (31%) too low and the 3 recombinations 0.28 eV (22%) too high. In rev-vdW-DF2, 29 differences between them of over 0.2 eV (0.87 on average) were 58% off, and 86% had the right sign. So rev-vdW-DF2 missed our pass mark (0.2 eV and 25%, with differences under 50% off and 85% right in sign). RPBE met it. Trends between faces are barely tested. No measured case had a halogen, a precursor or a large ligand, or was on Mo or a silicide.", "A random 162 steps were searched again on PET-MAD alone, about three times as hard and from another seed. In rev-vdW-DF2 its top was over 0.1 eV lower (about 14% of a typical barrier) in 24, and that much higher in 11. Only 10 of the lower ones were converged saddles that lead to the products, and those were at most 0.5 eV lower.", "As a test of the program alone, VASP made r²SCAN+rVV10 single points on the same structures for 1099 steps of smaller fragments without spin. Its barriers differed from our DFT code's by a mean 0.004 eV (0.6% of their mean size), and by at most 0.03."], "outcome": "The top is a saddle that was converged on DFT's forces, with a negative curvature along its mode. DFT relaxations from its two sides gave the structures before and after it. Those could stop at 0.05 eV/Å, so either may be a shelf and no true minimum.", "top_above_the_reactants_eV": {"rev-vdW-DF2": 1.21, "r²SCAN+rVV10": 1.7, "optB88-vdW": 1.2, "RPBE": 1.31, "range": "0.50 eV, 37% of their mean size (0.50 eV without RPBE)"}, "top_above_the_free_molecule_eV": {"rev-vdW-DF2": -0.7, "r²SCAN+rVV10": -0.38, "optB88-vdW": -0.55, "RPBE": 0.3, "range": "1.00 eV, 207% of their mean size (0.32 eV without RPBE)", "signs": "differ, but only by RPBE's"}, "reaction_energy_eV": {"rev-vdW-DF2": -0.03, "r²SCAN+rVV10": 0.79, "optB88-vdW": -0.06, "RPBE": 0.16, "range": "0.85 eV, 327% of their mean size (0.85 eV without RPBE)", "signs": "differ"}, "rates": {"about": "By transition-state theory, at kT/h over the highest in free energy of the top and the two sides, with no tunnelling, diffusion or count of equivalent paths. Where two fragments meet, a constant is per site, and is to be multiplied by both coverages. The adsorbate's atoms vibrate harmonically on a rigid slab, with imaginary modes and those under 50 cm⁻¹ raised to that, which understates the entropy of what is loosely bound.", "°C": [200, 300, 400], "forward": {"rev-vdW-DF2_zero_point_change_to_the_top_eV": -0.05, "rev-vdW-DF2_prefactor_over_the_top_at_300_°C_per_s": "5.2e+12", "log10_rate_constant_per_s": {"rev-vdW-DF2": [0.3, 2.5, 4.1], "r²SCAN+rVV10": [-4.9, -1.8, 0.4], "optB88-vdW": [0.4, 2.6, 4.1], "RPBE": [-0.8, 1.6, 3.3], "range": [5.3, 4.4, 3.7], "range_without_RPBE": [5.3, 4.4, 3.7]}}, "backward": {"rev-vdW-DF2_zero_point_change_to_the_top_eV": -0.02, "rev-vdW-DF2_prefactor_over_the_top_at_300_°C_per_s": "9.6e+12", "log10_rate_constant_per_s": {"rev-vdW-DF2": [-0.1, 2.2, 3.9], "r²SCAN+rVV10": [3.5, 5.1, 6.3], "optB88-vdW": [-0.3, 2.0, 3.7], "RPBE": [0.8, 3.0, 4.5], "range": [3.8, 3.1, 2.6], "range_without_RPBE": [3.8, 3.1, 2.6]}}, "from_the_gas": {"about": "Of an ideal gas that is trapped at every collision, and then either leaves or takes this step, on 15 sites a nm².", "collisions_per_site_and_s_at_10_Pa": [16000.0, 14000.0, 13000.0], "log10_chance_per_collision": {"rev-vdW-DF2": [0.0, 0.0, 0.0], "r²SCAN+rVV10": [-0.3, -0.8, -1.2], "optB88-vdW": [0.0, -0.1, -0.2], "RPBE": [-7.2, -6.7, -6.2], "range": [7.2, 6.7, 6.2], "range_without_RPBE": [0.3, 0.8, 1.2]}}}, "in_rev-vdW-DF2": {"apart": {"HCN*": "C to 3 Co; N to 3 Co", "CH*": "C to 3 Co", "N*": "N to 3 Co"}, "along_the_path": {"before": {"eV_against_the_top_on_the_structures_mesh": -1.23, "parting_C1–N3_Å": 1.32, "bonded": "C to 3 Co; N to 3 Co"}, "top": {"eV_against_the_top_on_the_structures_mesh": 0.0, "parting_C1–N3_Å": 1.89, "bonded": "C to 2 Co; N to 3 Co"}, "after": {"eV_against_the_top_on_the_structures_mesh": -1.06, "parting_C1–N3_Å": 2.79, "bonded": "C to 3 Co; N to 3 Co"}}, "at_the_top": {"bonds_to_the_slab_Å": {"C1–Co(s)": [1.81, 1.86], "N3–Co(s)": [1.79, 1.81, 1.83]}, "own_bonds_Å": {"C1–H2": 1.1}, "bader_charge_e": -1.1, "bader_charges_e": {"C1": -0.38, "H2": 0.11, "N3": -0.83}, "work_function_eV": {"clean": 5.21, "with_it": 5.06}, "d_band_centre_of_the_bonded_atoms_when_clean_eV": -1.39, "moment_of_the_cell_μB": {"clean": 106.89, "with_it": 103.83}, "largest_move_of_a_slab_atom_Å": 0.11, "wavenumbers_cm-1": "500i 255 424 462 503 594 686 879 3045", "structure_Å": "C1 0.00 0.00 1.32; H2 -0.02 -0.03 2.42; N3 0.65 1.76 1.11; Co(s) 0.70 -1.10 0.06; Co(s) -0.69 1.13 0.02; Co(s) 1.94 1.04 0.09; Co(s) 0.66 3.26 0.09"}}, "notes": ["No barrier was sought between the gas and its adsorbed state."], "run_times": ["a search for a fragment's poses with the learned potential PET-MAD (67 atoms): 192 s on 16 vCPUs (Intel Xeon).", "a search for a step's saddles with the learned potential PET-MAD (67 atoms): 1,200 s on 16 vCPUs (AMD EPYC).", "rev-vdW-DF2 search for a saddle and its ends in our DFT code, with the learned potential PET-MAD choosing the steps, 2 runs (67 atoms): 925 to 1,088 s each on 16 vCPUs (Intel Xeon).", "rev-vdW-DF2 relaxation of a slab in our DFT code (64 atoms): 82 s on 16 vCPUs (Intel Xeon).", "rev-vdW-DF2 single point on a slab in our DFT code, with a search for lower electronic states, 3 runs (64 to 67 atoms): 138 to 402 s each on 16 vCPUs (Intel Xeon).", "r²SCAN+rVV10 single point on a slab in our DFT code, with a search for lower electronic states, 2 runs (64 to 67 atoms): 241 to 429 s each on 16 vCPUs (AMD EPYC, Intel Xeon).", "optB88-vdW single point on a slab in our DFT code, with a search for lower electronic states, 2 runs (64 to 67 atoms): 220 to 277 s each on 16 vCPUs (AMD EPYC, Intel Xeon).", "RPBE single point on a slab in our DFT code, with a search for lower electronic states, 2 runs (64 to 67 atoms): 124 to 151 s each on 16 vCPUs (AMD EPYC).", "searches for saddles and their ends with a learned potential, and not DFT (67 atoms): 11 s on one shared H100.", "rev-vdW-DF2 force constants of an adsorbate by finite differences in our DFT code (67 atoms): 330 s on 16 vCPUs (AMD EPYC)."]}